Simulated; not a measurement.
{"material": "amorphous SiO₂/largely crystalline HfO₂ with an oxide layer of 50% Ac and 50% Ge", "family": "dipole layers between amorphous silica and largely crystalline hafnia", "design": {"dopant": "Ge", "codopant": "Ac", "share": 50}, "added_cations_1e14_per_cm2": {"Ac": 3.63, "Ge": 3.63}, "method": "Learned potentials made this structure. NEP89 quenched the two films, and PET-MAD relaxed them, and then, with every mass set to 25 u, melted the middle of the stack at 5000 K, held it at 3200 K for 4.5 ps, cooled it to 1400 K in 9 ps and then to 100 K, and relaxed it. r²SCAN at 500 eV (PAW, Γ point, dipole correction) then relaxed it for up to 12 steps, towards 0.12 eV/Å. Atoms tagged 0 stayed where the potentials put them, and those tagged 2 moved as one body. The undoped stacks' and crystalline oxides' values were calculated beforehand in the DFT code, with the same PAW files. A threshold shift is the vacuum step of a blank, which is the same stack with a layer of HfO₂, less this stack's.", "check_against_measurements": "This method missed its check: for six elements, differences between mean shifts were 0.32 V off, where 0.25 was allowed and predicting no change gives 0.44. That supports a large change's direction, and not its size. The other quantities are unchecked. No measured shift was compared for Ac. No measured shift was compared for Ge.", "limits": "There is no silicon channel, gate metal or fixed charge, and the layer was put at the interface by hand. The potentials have no explicit long-range electrostatics. PET-MAD's energies favour large dipoles more than r²SCAN's do, so it probably exaggerates differences between layers. The slab's free faces can set its gap. The melt's height is fixed by an assumed volume for each oxide, which the added thickness mostly repeats.", "note": "This is one small glass. Its step scatters from glass to glass by 0.6 to 1.2 V, depending on the layer, so only the mean of many is a prediction. A state's shares are as the DFT code divides it among the atoms, and another division would give other shares.", "zero_of_the_shifts": "The blank only adds HfO₂ to HfO₂, which should shift nothing, yet its vacuum step lies 0.26 ± 0.05 V from that of the stack with no layer, for an unknown cause. So the zero of these shifts is unsure by about that much, and those from the blank were mostly more negative than the measured ones.", "threshold_shift_of_all_cells_V": {"mean": -0.442, "standard_error": 0.082, "cells": 124, "mean_from_the_stack_with_no_layer": -0.177}, "r2SCAN": {"vacuum_step_hafnia_less_silica_eV": 0.92, "slab_gap_eV": 3.049, "highest_filled_state_shares": {"Si": 0.0, "O": 0.96, "Hf": 0.04, "Ac": 0.0, "Ge": 0.0}, "lowest_empty_state_shares": {"Si": 0.17, "O": 0.68, "Hf": 0.04, "Ac": 0.07, "Ge": 0.04}, "threshold_shift_V": -2.446, "largest_force_left_eV_per_angstrom": 0.061, "dopants": {"Ac": {"effective_coordination_number": 6.6, "oxygen_bond_angstrom": 2.57, "share_of_its_oxygens_on_Si": 0.3, "share_of_its_oxygens_on_Hf": 0.65}, "Ge": {"effective_coordination_number": 3.87, "oxygen_bond_angstrom": 1.748, "share_of_its_oxygens_on_Si": 0.27, "share_of_its_oxygens_on_Hf": 0.53}}, "Si_O_Si_bridges": 42, "oxygens_on_one_Si": 12, "O_O_bonds": 0}, "structure_from_the_learned_potentials": {"cell_angstrom": [10.5, 10.5, 30.0], "elements": "Si Si O O Si O Si O Si Si O O O O O O Si O O Si O O Si O O O O O Si O O O O Si O O Si Si O O Si O Si Si O O Si Si O O O O O O Si O O O O O O O Si O O Si O Si Si O O Si O O O Hf Hf O Hf Hf O Hf Hf O O O O O O Hf O O O O O O O O O Hf Hf O O O Hf Hf O O O Hf O O O O Hf O Hf O O Hf Hf O Hf Hf Hf Hf O O O O O Hf O Hf O O O O O Hf O O O Hf O O O O Ac O Ge Ge O Ac Ac O O O O O Ac O Ge O Ge O", "tags": "1010111100011110001000011011000000011001111000111010100111000110000100011122122211121221221112212221211211121222212111221211212111222211212111221111111111111111111111", "positions_angstrom": [[3.644, 4.212, 12.246], [3.743, 7.962, 6.392], [6.33, 6.374, 10.796], [6.683, 7.696, 8.287], [9.924, 5.024, 11.019], [1.366, 7.962, 9.669], [5.768, 9.455, 14.518], [2.687, 5.609, 9.411], [7.82, 4.75, 7.445], [2.595, 2.684, 7.722], [5.491, 1.182, 6.558], [10.391, 3.717, 18.945], [6.523, 1.407, 12.553], [8.09, 5.055, 17.751], [6.232, 10.001, 10.716], [7.615, 5.301, 8.964], [2.109, 6.927, 8.702], [10.08, 1.79, 8.558], [6.146, 5.956, 16.268], [6.416, 6.373, 9.172], [4.412, 10.348, 8.52], [3.906, 3.559, 8.041], [4.159, 0.345, 6.984], [9.774, 8.894, 10.776], [6.953, 9.496, 13.327], [9.396, 4.462, 7.282], [6.514, 3.651, 11.214], [4.581, 1.452, 10.865], [6.806, 7.455, 6.675], [1.114, 6.364, 7.57], [6.284, 1.548, 9.055], [2.072, 2.208, 9.158], [2.573, 7.153, 5.54], [4.028, 4.717, 9.162], [5.128, 5.672, 8.509], [10.45, 3.602, 10.375], [10.246, 7.832, 9.685], [6.64, 1.864, 7.489], [7.368, 5.939, 6.42], [4.154, 4.176, 10.698], [6.622, 4.663, 17.093], [3.593, 5.539, 13.074], [10.137, 10.254, 11.564], [9.496, 8.738, 6.747], [3.752, 9.564, 6.092], [1.523, 3.654, 7.048], [5.605, 2.449, 11.751], [0.54, 2.2, 9.766], [8.492, 5.028, 11.736], [0.493, 5.216, 5.352], [0.418, 5.361, 12.263], [6.892, 3.44, 7.212], [2.248, 3.366, 12.326], [9.544, 8.254, 8.308], [1.056, 6.641, 5.978], [9.96, 6.28, 10.012], [0.455, 9.921, 12.884], [0.533, 0.969, 10.86], [3.296, 7.754, 7.956], [2.926, 1.389, 6.831], [8.011, 1.134, 7.092], [0.772, 0.616, 18.95], [6.888, 5.163, 11.802], [10.473, 7.84, 5.795], [5.292, 7.533, 6.06], [9.605, 1.288, 7.064], [10.063, 10.273, 6.682], [5.316, 0.469, 9.742], [0.107, 3.94, 6.344], [7.954, 8.522, 6.205], [10.096, 2.412, 5.956], [7.096, 10.486, 12.039], [1.201, 2.447, 20.968], [4.894, 1.502, 17.225], [1.852, 4.025, 22.831], [8.572, 0.524, 24.213], [4.743, 2.339, 19.186], [4.57, 7.53, 22.637], [3.325, 0.526, 24.222], [5.986, 2.276, 23.112], [8.574, 2.224, 20.318], [5.074, 2.276, 15.45], [2.457, 4.154, 16.384], [9.823, 4.028, 22.627], [2.816, 2.919, 18.077], [9.822, 0.527, 22.63], [4.621, 2.28, 24.589], [6.385, 9.216, 20.984], [4.571, 0.53, 22.635], [0.739, 5.776, 23.112], [0.988, 0.331, 15.185], [6.022, 6.066, 20.942], [0.627, 2.72, 16.515], [9.82, 7.528, 22.628], [1.851, 7.528, 22.832], [3.57, 0.775, 19.589], [9.869, 2.279, 24.587], [7.429, 9.277, 24.636], [7.429, 5.772, 24.642], [6.146, 9.337, 17.814], [5.986, 9.276, 23.114], [4.625, 3.022, 12.935], [3.25, 6.37, 15.92], [2.179, 2.277, 24.648], [7.781, 7.643, 20.662], [10.444, 9.143, 19.078], [7.1, 7.692, 18.55], [2.18, 9.277, 24.647], [6.762, 3.248, 16.313], [3.324, 7.526, 24.224], [7.101, 0.526, 22.821], [4.571, 4.034, 22.637], [1.851, 0.526, 22.834], [1.023, 9.365, 20.889], [0.738, 2.276, 23.116], [5.899, 2.002, 20.802], [4.882, 6.078, 14.649], [1.977, 5.409, 17.971], [9.87, 9.273, 24.587], [8.575, 7.523, 24.214], [7.426, 0.54, 20.672], [7.428, 2.274, 24.636], [1.904, 0.634, 20.632], [2.969, 7.262, 17.636], [0.738, 9.276, 23.116], [9.411, 4.154, 20.651], [7.101, 4.026, 22.822], [0.719, 5.291, 20.882], [8.785, 9.466, 20.311], [1.271, 4.744, 14.883], [7.098, 7.524, 22.829], [3.324, 4.026, 24.223], [9.87, 5.774, 24.584], [8.574, 4.024, 24.212], [3.837, 4.05, 20.124], [9.394, 9.932, 17.512], [4.621, 5.777, 24.599], [4.264, 8.979, 17.484], [2.178, 5.777, 24.643], [1.737, 4.161, 19.611], [8.395, 5.75, 20.708], [9.576, 7.275, 19.01], [4.623, 9.279, 24.593], [5.984, 5.774, 23.12], [8.64, 0.324, 11.8], [6.787, 0.476, 18.734], [3.016, 2.112, 15.214], [4.357, 4.148, 15.575], [9.093, 1.919, 17.912], [0.23, 2.521, 13.515], [0.982, 4.148, 13.339], [8.512, 6.778, 17.717], [4.098, 6.726, 19.134], [2.513, 0.493, 17.199], [2.452, 0.868, 13.208], [1.512, 8.594, 17.834], [8.957, 7.303, 16.168], [4.975, 8.086, 14.379], [5.697, 4.323, 18.467], [8.913, 1.3, 15.402], [9.323, 9.355, 15.196], [6.306, 5.438, 13.26], [4.942, 5.401, 19.814], [6.688, 9.528, 15.892], [0.023, 1.852, 15.139], [4.832, 0.297, 14.446]]}, "structure_after_r2SCAN": {"cell_angstrom": [10.5, 10.5, 30.0], "elements": "Si Si O O Si O Si O Si Si O O O O O O Si O O Si O O Si O O O O O Si O O O O Si O O Si Si O O Si O Si Si O O Si Si O O O O O O Si O O O O O O O Si O O Si O Si Si O O Si O O O Hf Hf O Hf Hf O Hf Hf O O O O O O Hf O O O O O O O O O Hf Hf O O O Hf Hf O O O Hf O O O O Hf O Hf O O Hf Hf O Hf Hf Hf Hf O O O O O Hf O Hf O O O O O Hf O O O Hf O O O O Ac O Ge Ge O Ac Ac O O O O O Ac O Ge O Ge O", "tags": "1010111100011110001000011011000000011001111000111010100111000110000100011122122211121221221112212221211211121222212111221211212111222211212111221111111111111111111111", "positions_angstrom": [[3.594, 4.208, 12.233], [3.743, 7.962, 6.392], [6.327, 6.4, 10.784], [6.683, 7.696, 8.287], [9.884, 5.028, 10.997], [1.357, 7.958, 9.664], [5.662, 9.493, 14.536], [2.687, 5.609, 9.391], [7.82, 4.75, 7.445], [2.595, 2.684, 7.722], [5.491, 1.182, 6.558], [10.134, 3.758, 18.86], [6.54, 1.453, 12.526], [7.881, 5.064, 17.779], [6.222, 10.014, 10.733], [7.615, 5.301, 8.964], [2.109, 6.927, 8.702], [10.08, 1.79, 8.558], [5.977, 5.974, 16.239], [6.416, 6.373, 9.172], [4.412, 10.348, 8.52], [3.906, 3.559, 8.041], [4.159, 0.345, 6.984], [9.711, 8.902, 10.725], [6.882, 9.53, 13.365], [9.396, 4.462, 7.282], [6.48, 3.684, 11.206], [4.573, 1.473, 10.851], [6.806, 7.455, 6.675], [1.114, 6.364, 7.57], [6.284, 1.548, 9.055], [2.072, 2.208, 9.158], [2.573, 7.153, 5.54], [4.028, 4.717, 9.162], [5.128, 5.672, 8.509], [10.411, 3.605, 10.334], [10.232, 7.822, 9.689], [6.64, 1.864, 7.489], [7.368, 5.939, 6.42], [4.127, 4.166, 10.681], [6.431, 4.692, 17.086], [3.519, 5.554, 13.018], [10.119, 10.228, 11.56], [9.496, 8.738, 6.747], [3.752, 9.564, 6.092], [1.523, 3.654, 7.048], [5.584, 2.476, 11.76], [0.532, 2.201, 9.778], [8.461, 5.058, 11.723], [0.493, 5.216, 5.352], [0.413, 5.369, 12.191], [6.892, 3.44, 7.212], [2.202, 3.357, 12.283], [9.544, 8.254, 8.308], [1.056, 6.641, 5.978], [9.938, 6.271, 9.969], [0.49, 9.815, 12.803], [0.492, 0.957, 10.837], [3.296, 7.754, 7.956], [2.926, 1.389, 6.831], [8.011, 1.134, 7.092], [0.548, 0.656, 18.893], [6.85, 5.189, 11.83], [10.473, 7.84, 5.795], [5.292, 7.533, 6.06], [9.605, 1.288, 7.064], [10.063, 10.273, 6.682], [5.314, 0.48, 9.762], [0.107, 3.94, 6.344], [7.954, 8.522, 6.205], [10.096, 2.412, 5.956], [7.076, 10.503, 12.082], [0.916, 2.497, 20.897], [4.67, 1.573, 17.194], [1.423, 4.09, 22.755], [8.142, 0.588, 24.137], [4.474, 2.373, 19.154], [4.141, 7.594, 22.562], [2.896, 0.591, 24.146], [5.557, 2.34, 23.036], [8.277, 2.3, 20.223], [4.902, 2.33, 15.439], [2.229, 4.119, 16.369], [9.393, 4.093, 22.551], [2.547, 2.927, 18.034], [9.392, 0.592, 22.555], [4.192, 2.344, 24.513], [6.075, 9.286, 20.896], [4.142, 0.594, 22.559], [0.309, 5.841, 23.037], [0.818, 0.356, 15.102], [5.68, 6.118, 20.91], [0.423, 2.775, 16.39], [9.39, 7.592, 22.552], [1.422, 7.593, 22.756], [3.311, 0.822, 19.562], [9.44, 2.343, 24.511], [7.0, 9.342, 24.56], [6.999, 5.836, 24.566], [5.922, 9.365, 17.857], [5.556, 9.341, 23.039], [4.59, 3.043, 12.929], [3.096, 6.558, 15.812], [1.749, 2.341, 24.572], [7.505, 7.718, 20.688], [10.175, 9.214, 19.035], [6.879, 7.707, 18.54], [1.75, 9.341, 24.571], [6.593, 3.28, 16.295], [2.894, 7.591, 24.148], [6.671, 0.59, 22.745], [4.142, 4.098, 22.561], [1.422, 0.591, 22.758], [0.711, 9.434, 20.848], [0.309, 2.34, 23.04], [5.606, 2.071, 20.781], [4.713, 6.135, 14.656], [1.771, 5.441, 17.883], [9.441, 9.337, 24.511], [8.145, 7.587, 24.138], [7.17, 0.614, 20.647], [6.998, 2.338, 24.56], [1.633, 0.691, 20.591], [2.712, 7.32, 17.555], [0.308, 9.34, 23.04], [9.082, 4.225, 20.534], [6.672, 4.091, 22.746], [0.384, 5.331, 20.811], [8.5, 9.518, 20.274], [1.187, 4.817, 14.794], [6.668, 7.589, 22.753], [2.894, 4.09, 24.147], [9.44, 5.838, 24.508], [8.145, 4.088, 24.136], [3.555, 4.106, 20.035], [9.088, 9.986, 17.493], [4.191, 5.842, 24.523], [4.048, 9.036, 17.444], [1.748, 5.841, 24.567], [1.437, 4.207, 19.569], [8.061, 5.817, 20.584], [9.405, 7.325, 18.982], [4.193, 9.343, 24.517], [5.554, 5.838, 23.044], [8.632, 0.289, 11.851], [6.533, 0.558, 18.708], [2.864, 2.136, 15.158], [4.145, 4.201, 15.578], [8.788, 1.993, 17.783], [0.115, 2.552, 13.422], [0.923, 4.137, 13.288], [8.302, 6.796, 17.747], [3.897, 6.778, 19.004], [2.304, 0.504, 17.163], [2.385, 0.829, 13.201], [1.239, 8.643, 17.752], [8.738, 7.257, 16.173], [4.88, 8.129, 14.31], [5.467, 4.351, 18.422], [8.734, 1.308, 15.262], [9.179, 9.307, 15.213], [6.238, 5.464, 13.262], [4.677, 5.44, 19.726], [6.516, 9.54, 15.937], [-0.153, 1.856, 15.035], [4.752, 0.349, 14.406]]}, "run_times": ["melt and quench of 2 cells with the learned potential PET-MAD, 64 runs (166 atoms): 2,563 to 6,130 s each on 4 vCPUs (AMD EPYC, Intel Xeon).", "r²SCAN relaxation, 128 runs (166 atoms): 280 to 3,673 s each on 16 vCPUs (AMD EPYC, Intel Xeon).", "HSE06 single point, 4 runs (166 atoms): 729 to 1,142 s each on 16 vCPUs (AMD EPYC)."]}